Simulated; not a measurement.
{"formula": "Mg4ZrPd5", "space_group": "P4/mmm", "property": "orbital make-up of the electronic states", "method": {"name": "r²SCAN, with Löwdin's projections of the states", "program": "our DFT code", "known_error": "In our tests on 61 crystals, our DFT code and VASP agreed within 0.05 eV on a centre and 1 point on a share nine times in ten, but another choice of orbitals often changes a share by 10 to 60% of itself, and typically moves a centre by 0.1 eV, or by 0.3 for an early metal's d and 0.7 for a metal's p."}, "notes": ["Our DFT code projects the states on free atoms' orbitals, made orthogonal by Löwdin's method, and our own script averages over energy, so counts and shares are approximate.", "A shell's centre is the mean energy of the middle 80% of its filled states, over all its element's atoms, and its marks are the means around their 10% and 90% points. Its count includes its share of the bonds, so a formally empty shell has one too.", "Energies are from the Fermi level, and states are counted down to −12 eV, or −17 for Zr 4d. A shell may have gaps between its marks, so its centre is a mean and needn't be a level. Weight in a distant band can pull a mark far out, and the centre too.", "Densities of states are of both spins, and are converged to about 5%, except beside narrow peaks and in dips. Those at the Fermi level are averaged over about 0.1 eV, so beside a steep edge they take in its tail."], "caution": "Some of these results are doubtful; see the notes after them.", "values": {"filled_shells": {"Zr 4d": {"electrons_per_atom": 3.0, "centre_eV": -2.3, "lower_mark_eV": -4.6, "upper_mark_eV": -0.2}, "Pd 4d": {"electrons_per_atom": 9.6, "centre_eV": -3.4, "lower_mark_eV": -4.6, "upper_mark_eV": -2.2}}, "states_at_the_fermi_level_per_eV_per_atom": 0.45, "mean_states_per_eV_per_atom_in_ranges_from_the_fermi_level": {"−1.5 to 0 eV": 0.34, "−0.3 to 0 eV": 0.41, "0 to 0.3 eV": 0.47, "0 to 1.5 eV": 0.45}, "shares_at_the_fermi_level_percent": {"Zr 4d": 26, "Pd 4d": 24, "the rest": 50}, "states_at_the_fermi_level_per_eV_per_atom_of_its_element": {"Zr 4d": 1.18, "Pd 4d": 0.21}}, "structure": {"cell": {"a": 3.11, "c": 16.776}, "sites": [["Mg", "2g", 0, 0, 0.2108], ["Mg", "2g", 0, 0, 0.4039], ["Zr", "1a", 0, 0, 0], ["Pd", "1d", 0.5, 0.5, 0.5], ["Pd", "2h", 0.5, 0.5, 0.1122], ["Pd", "2h", 0.5, 0.5, 0.3077]], "relaxed_in": "r²SCAN", "starting_structure": "a calculated one from the Alexandria database"}, "ground_state": {"method": "r²SCAN", "program": "our DFT code", "energy_above_hull_meV_per_atom": 10, "magnetic_order": "antiferromagnetic", "kind_of_order_is_decided_in_this_method": false}, "notes_on_the_results": {"notes": ["Within 1.5 eV of the Fermi level the density of states, per eV and atom and averaged over about 0.1 eV, is highest (0.52) at +0.50 eV. Within 1.5 eV of the Fermi level it is lowest (0.26) at −1.35 eV.", "The rest of the states lies in shells that aren't named, such as most elements' outer s, or in no orbital, as between the atoms. At the Fermi level it is so large that the named shells are a poor description. Most metals' empty p shells aren't projected on, so their neighbours' counts and shares take in part of that weight.", "The remaining notes are on the crystal's structure and ground state.", "The magnetic order is undecided, since the lowest states are too close to rank with confidence. DFT often gives a metal weak moments that the real one lacks, so this one's may not be real."]}, "run_times": {"this_property": ["Our DFT code, r²SCAN single point with density of states (20 atoms, 363 k-points, 1,323-point k-mesh for the density of states, spin-polarised): 2.2 min on 16 vCPUs (AMD EPYC)."]}}